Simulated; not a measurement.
{"film": "organosilicate glass (SiCOH) with one methyl group to each Si", "guest": "Co", "charge": "0", "method": "Plane-wave PAW DFT in our DFT code, at Γ, in fixed periodic cells with one added atom of the guest. Many starts were proposed by a learned potential, and r²SCAN found every structure here, with a cutoff of 330 eV, coarse grids and a held total spin. Energies are single points at those structures, with a free spin and the program's search for lower electronic states, in r²SCAN, r²SCAN+rVV10 and PBEsol at 570 eV, and in HSE06 and DD-PBE0 at 510 eV. (The cutoffs are smooth, and the program's warnings quote their upper ends, 10% higher.) Another method may prefer another site, spin or path than r²SCAN's. DD-PBE0 is PBE0 with 1/ε∞ of exact exchange, here 0.47. A full shell with a wide gap was tested for a magnetic state only in r²SCAN. There is no spin–orbit coupling, and no thermal or zero-point term. A cell's highest filled and lowest empty Kohn–Sham levels are given where they lie at the guest, shifted for its images, which can put them outside the gap.", "cells": "The film is modelled by 5 periodic cells, with no surface, which were chosen from 12 for a low energy and a wide gap. Each was built from chosen groups, with no dangling bond, by Wooten, Winer and Weaire's bond switching on our own rough springs, at a chosen 1.3 g/cm³, so its chemistry is assumed, and a deposited film has more defects. The learned potential PET-MAD-S 1.6 then relaxed each, with or without a brief anneal, and kept whichever of 70 or more local disturbances lowered it, and r²SCAN+rVV10 relaxed it to zero stress. This record uses 3 of them.", "check_against_measurements": "This film and charge haven't been checked. In the method's main check, which it missed, singly charged ions' barriers in SiO₂ and As₂Se₃ were about a quarter too low. Six looser comparisons were from 56% too low to 31% too high, and four disputed or doubtful measurements were missed by factors of 2 to 9.", "known_errors": "Cells' barriers scatter by a median 21% of their mean. A missed chain leaves a barrier too high, and a missed site too low. Searched twice as hard from another seed, 11 barriers under 2.8 eV moved by a mean of 7% (37% at worst). Higher ones are usually too high: 11 moved by a mean of 12% (39% at worst), mostly downwards. The RPA, at r²SCAN's structures, differed from 113 full shells' barriers by a mean of 4%, and VASP's r²SCAN from 14 barriers by 1%. In cells four times as large, 9 barriers at charge +1 moved by a mean of 1.4%, and 3 other saddles weren't found again. Real films have rarer and deeper traps, and other defects, than a few small cells do.", "film_alone": {"atoms_in_a_cell": {"Si": 22, "C": 22, "O": 33, "H": 66}, "density_g_per_cm3": 1.5, "r²SCAN_permittivity_at_Γ_as_a_median_of_three_cells": {"static": 3.07, "optical": 2.14}, "gap_at_Γ_eV": {"r²SCAN": 6.06, "r²SCAN+rVV10": 5.91, "PBEsol": 5.47, "HSE06": 6.88, "DD-PBE0": 9.55}}, "definitions": "A cell's barrier is the highest top on the lowest chain of hops found that takes the guest from its lowest site to a site at least 10 Å away, and counts from the lowest site. The search, in r²SCAN, pulled the guest from the low sites in many directions, ran elastic bands between some of them, converged the saddles that mattered, and relaxed to both sides of each. The other methods were run only at the first site and r²SCAN's one or two highest tops, so they can miss their own highest. It's that atom's own barrier, with no field and no other defect. The charge is the whole cell's, and the barrier has no correction for its images. The film's strain energy is that of its atoms as they stand, with the guest taken away, over the untouched film. Its lasting change compares the last site with the first, each emptied and relaxed. Two of the film's atoms count as bonded up to 0.33 Å over their covalent radii's sum, unless both are Si, Ge, B or P and they share two or more N, O or C neighbours. A bond is listed as broken or made only if their distance also changes by over 0.5 Å, and a metal's contacts with metals, Si or Ge aren't listed.", "this_charge's_mean_energy_over_the_stablest_at_mid-gap_eV": {"r²SCAN": 0.5, "HSE06": 0.83}, "mean_barrier_eV": {"r²SCAN+rVV10": 1.99, "PBEsol": 2.03, "HSE06": 2.17, "DD-PBE0": 2.48}, "methods_spread_percent_of_r²SCAN's": 24, "methods_agree_on_the_cells'_order": true, "rates": {"about": "log₁₀ of the rate a second of such a move, from each method's mean barrier, with an assumed prefactor of 10¹³ a second, no field, and the film and the charge unchanged. An error of 0.2 eV is 1.5 powers of ten at 400 °C.", "100 °C": {"r²SCAN": -14.0, "r²SCAN+rVV10": -13.9, "PBEsol": -14.4, "HSE06": -16.3, "DD-PBE0": -20.5, "r²SCAN's_slowest_and_fastest_cells": [-20.7, -2.5]}, "400 °C": {"r²SCAN": -2.0, "r²SCAN+rVV10": -1.9, "PBEsol": -2.2, "HSE06": -3.2, "DD-PBE0": -5.6, "r²SCAN's_slowest_and_fastest_cells": [-5.7, 4.4]}}, "by_cell": {"cell 1": {"search": "94 pulls and 7 bands met 111 sites and 8 converged saddles, in 6,648 force calls, of which the last 3,937 gained little or nothing.", "barrier_eV": {"r²SCAN+rVV10": 2.48, "PBEsol": 2.6, "HSE06": 2.71, "DD-PBE0": 3.04}, "r²SCAN": {"lowest_site": {"film's_bonds_changed": {"broken": {"C–H": 1}}, "neighbours_Å": "H 1.57, C 2.00, O 2.15, O 2.25", "guest's_Bader_charge_e": 0.92, "cell's_moment_μB": 3.0, "guest's_Hirshfeld_moment_μB": 2.6, "highest_filled_level": {"over_the_film's_valence_edge_eV": 2.63, "share_on_the_guest": 0.3}, "lowest_empty_level": {"over_the_film's_valence_edge_eV": 4.78, "share_on_the_guest": 0.65}, "film's_strain_energy_eV": 5.1, "atoms_within_3.6_Å_of_the_guest_xyz": "H 1.44 -0.46 -0.43; C -1.64 -0.99 -0.60; O -0.30 2.13 -0.05; O -0.17 0.84 2.08; H -1.31 -1.72 -1.35; H -2.36 -0.32 -1.08; Si -0.61 2.33 1.56; H 2.29 -0.88 1.89; Si -2.38 -1.82 0.83; O -1.23 -2.36 1.87; H -0.95 1.33 -2.89; Si -0.02 3.01 -1.43; Si 0.66 0.18 3.37"}, "highest_top": {"distance_from_the_lowest_site_Å": 6.6, "film's_bonds_changed_since_then": "none", "neighbours_Å": "H 1.54, H 1.90, O 2.20", "guest's_Bader_charge_e": 0.49, "cell's_moment_μB": 1.0, "guest's_Hirshfeld_moment_μB": 1.96, "highest_filled_level": {"over_the_film's_valence_edge_eV": 3.62, "share_on_the_guest": 0.76}, "film's_strain_energy_eV": 4.82, "atoms_within_3.6_Å_of_the_guest_xyz": "H -0.50 0.53 1.35; H 1.13 -1.47 -0.41; O -0.45 0.09 -2.15; C 1.84 -0.91 -1.08; H 2.31 -0.12 -0.50; H -0.98 -2.35 0.63; H -2.32 -1.20 0.55; Si 1.05 -0.36 -2.66; C -2.02 -2.18 0.93; H 0.87 1.80 2.49; H 0.37 2.88 -1.44; Si -2.03 0.30 -2.57; H -3.03 1.23 -0.52; H 2.62 -1.65 -1.25; H -1.39 2.18 2.17; H -2.02 2.40 -1.35; C -2.75 1.60 -1.50; H -2.03 -2.14 2.02"}, "hops": [{"neighbours_at_the_top_Å": "H 1.54, H 1.90, O 2.20", "next_site_eV": 1.98, "neighbours_there_Å": "H 1.53, O 2.04, O 2.46", "guest_moves_Å": 10.9, "film's_largest_move_Å": 5.0, "lesser_sites_passed": 7}], "film's_bonds_changed_at_the_end": "none", "lasting_change_in_the_film_eV": 4.36}}, "cell 2": {"search": "153 pulls and 6 bands met 136 sites and 16 converged saddles, in 10,178 force calls, of which the last 4,043 gained little or nothing.", "barrier_eV": {"r²SCAN+rVV10": 2.36, "PBEsol": 2.43, "HSE06": 2.57, "DD-PBE0": 2.96}, "r²SCAN": {"lowest_site": {"film's_bonds_changed": {"broken": {"C–H": 1}}, "neighbours_Å": "H 1.58, C 2.03, O 2.24, O 2.25", "guest's_Bader_charge_e": 0.94, "cell's_moment_μB": 3.0, "guest's_Hirshfeld_moment_μB": 2.61, "highest_filled_level": {"over_the_film's_valence_edge_eV": 2.55, "share_on_the_guest": 0.32}, "lowest_empty_level": {"over_the_film's_valence_edge_eV": 4.6, "share_on_the_guest": 0.71}, "film's_strain_energy_eV": 5.19, "atoms_within_3.6_Å_of_the_guest_xyz": "H 1.35 -0.28 0.78; C 0.06 1.27 -1.58; O -1.10 -1.95 0.02; O -1.62 -0.04 1.56; H 1.14 1.43 -1.70; H -0.29 0.76 -2.48; Si -2.14 -1.58 1.24; H -2.57 -0.09 -1.80; H 0.82 1.30 2.79; H 1.80 -0.51 -2.62; H -3.00 1.15 -0.63; Si -0.74 2.90 -1.40; H 2.51 -2.20 -0.06; O -1.53 2.98 0.02; Si -1.61 0.92 2.93"}, "highest_top": {"distance_from_the_lowest_site_Å": 6.4, "film's_bonds_changed_since_then": "none", "neighbours_Å": "H 1.55, H 1.72", "guest's_Bader_charge_e": 0.51, "cell's_moment_μB": 3.0, "guest's_Hirshfeld_moment_μB": 1.96, "highest_filled_level": {"over_the_film's_valence_edge_eV": 2.7, "share_on_the_guest": 0.76}, "film's_strain_energy_eV": 4.72, "atoms_within_3.6_Å_of_the_guest_xyz": "H 0.55 -1.31 -0.61; H -0.95 1.42 -0.17; C -1.07 1.63 0.96; H 1.93 0.51 -1.11; H -1.72 0.87 1.42; H -0.17 -2.02 1.63; O 1.13 0.60 2.32; Si 0.45 2.02 1.96; C 2.74 1.22 -0.91; H 0.47 -0.04 -3.10; H -1.68 2.53 0.85; C -0.23 -1.83 2.71; H -2.18 0.71 -2.50; H -1.18 -1.34 2.92; O 1.53 2.88 1.13; H 3.37 0.78 -0.14; Si 1.17 -0.78 3.21; H -1.03 -3.35 -0.36"}, "hops": [{"top_eV": 0.78, "neighbours_at_the_top_Å": "H 1.57, C 1.97, O 2.19", "next_site_eV": 0.46, "neighbours_there_Å": "H 1.58, C 2.00, O 2.22, O 2.51", "guest_moves_Å": 2.0, "film's_largest_move_Å": 4.8}, {"neighbours_at_the_top_Å": "H 1.55, H 1.72", "next_site_eV": 1.95, "neighbours_there_Å": "H 1.53, O 2.01", "guest_moves_Å": 7.0, "film's_largest_move_Å": 6.1, "lesser_sites_passed": 5}, {"top_eV": 2.28, "neighbours_at_the_top_Å": "H 1.55, H 1.98", "next_site_eV": 1.83, "neighbours_there_Å": "H 1.55, H 2.11, O 2.23, O 2.25", "guest_moves_Å": 3.4, "film's_largest_move_Å": 1.0, "lesser_sites_passed": 1}], "film's_bonds_changed_at_the_end": "none", "lasting_change_in_the_film_eV": 4.27}}, "cell 3": {"search": "10 paths that a learned potential proposed, 358 pulls (17 of them drawing together atoms of the film that had lost a bond) and 19 bands met 304 sites and 55 converged saddles, in 23,012 force calls, of which the last 4,347 gained little or nothing.", "barrier_eV": {"r²SCAN": 1.15, "r²SCAN+rVV10": 1.13, "PBEsol": 1.04, "HSE06": 1.23, "DD-PBE0": 1.44}, "r²SCAN": {"lowest_site": {"film's_bonds_changed": {"broken": {"C–H": 1}}, "neighbours_Å": "H 1.47, C 1.93, O 2.06, O 2.20", "guest's_Bader_charge_e": 0.67, "cell's_moment_μB": 1.0, "guest's_Hirshfeld_moment_μB": 1.11, "highest_filled_level": {"over_the_film's_valence_edge_eV": 3.59, "share_on_the_guest": 0.85}, "lowest_empty_level": {"over_the_film's_valence_edge_eV": 5.7, "share_on_the_guest": 0.39}, "film's_strain_energy_eV": 4.72}, "highest_top": {"distance_from_the_lowest_site_Å": 7.0, "film's_bonds_changed_since_then": {"broken": {"C–H": 1}, "made": {"C–H": 1}}, "neighbours_Å": "H 1.45, H 1.71, C 1.98", "guest's_Bader_charge_e": 0.64, "cell's_moment_μB": 1.0, "guest's_Hirshfeld_moment_μB": 1.16, "highest_filled_level": {"over_the_film's_valence_edge_eV": 2.65, "share_on_the_guest": 0.81}, "lowest_empty_level": {"over_the_film's_valence_edge_eV": 4.42, "share_on_the_guest": 0.42}, "film's_strain_energy_eV": 5.28, "atoms_within_3.6_Å_of_the_guest_xyz": "H -0.64 -1.10 -0.71; H 1.54 -0.42 0.63; C -1.69 1.04 -0.01; C 2.23 -0.66 -0.24; H -1.40 2.07 -0.25; H 2.42 0.21 -0.87; H -2.38 0.71 -0.78; H 1.43 1.92 1.44; Si -2.36 0.80 1.68; O 0.68 0.71 -2.89; O -0.43 -2.41 1.84; H 1.74 -0.06 2.56; Si 1.84 -2.22 -1.18; H 3.14 -0.85 0.34; O -2.47 -0.78 2.01; H 0.42 3.21 0.77; O 0.83 -3.22 -0.38; O -1.32 1.42 2.77; C 0.91 2.85 1.68; O 1.27 -1.90 -2.66; H -1.97 -0.35 -2.95"}, "hops": [{"top_eV": 1.02, "top_is": "the highest point of a pull or a band, as no saddle converged", "neighbours_at_the_top_Å": "H 1.43, H 1.70, C 1.94", "next_site_eV": 0.45, "neighbours_there_Å": "H 1.47, H 1.72, C 1.95, O 2.15", "guest_moves_Å": 2.8, "film's_largest_move_Å": 3.2}, {"top_eV": 0.98, "top_is": "the highest point of a pull or a band, as no saddle converged", "neighbours_at_the_top_Å": "H 1.46, H 1.81, H 1.84, H 1.90, C 1.98", "next_site_eV": 0.16, "neighbours_there_Å": "H 1.47, H 1.72, C 1.95, O 2.13", "guest_moves_Å": 3.5, "film's_largest_move_Å": 2.2, "lesser_sites_passed": 2}, {"top_eV": 1.09, "top_is": "the highest point of a pull or a band, as no saddle converged", "neighbours_at_the_top_Å": "H 1.50, H 1.65, O 2.15", "next_site_eV": 0.15, "neighbours_there_Å": "H 1.47, H 1.85, H 1.94, C 1.95, O 2.12", "guest_moves_Å": 0.3, "film's_largest_move_Å": 2.0}, {"top_eV": 0.82, "neighbours_at_the_top_Å": "H 1.45, H 1.89, C 1.95, O 2.48", "next_site_eV": 0.52, "neighbours_there_Å": "H 1.44, C 1.95, O 2.09", "guest_moves_Å": 2.9, "film's_largest_move_Å": 2.5, "lesser_sites_passed": 1}, {"top_eV": 1.15, "top_is": "the highest point of a pull or a band, as no saddle converged", "neighbours_at_the_top_Å": "H 1.45, H 1.71, C 1.98", "next_site_eV": 0.13, "neighbours_there_Å": "H 1.45, C 1.95, O 2.07, O 2.13", "guest_moves_Å": 2.4, "film's_largest_move_Å": 2.3, "lesser_sites_passed": 1}, {"top_eV": 1.04, "neighbours_at_the_top_Å": "H 2.01, O 2.25", "next_site_eV": 0.72, "neighbours_there_Å": "O 2.09", "guest_moves_Å": 5.7, "film's_largest_move_Å": 3.6, "lesser_sites_passed": 6}], "film's_bonds_changed_at_the_end": {"made": {"C–H": 1}}, "lasting_change_in_the_film_eV": 0.0}}}, "doubts": ["Some of these results are doubtful; see the notes after them."], "notes_on_the_results": {"doubts": ["At the highest top in cell 1, in r²SCAN, r²SCAN+rVV10, PBEsol, HSE06 and DD-PBE0, much of the spin lies in the film, away from the guest.", "At the highest top in cell 1, the state in r²SCAN, r²SCAN+rVV10, PBEsol, HSE06 and DD-PBE0 has a moment of about 1 μB, but the structure was found with 3.", "In cell 1 the guest leaves the film damaged, so a lower way probably exists, which may be a collective one.", "At the highest top in cell 2, in r²SCAN, r²SCAN+rVV10, PBEsol, HSE06 and DD-PBE0, much of the spin lies in the film, away from the guest.", "In cell 2 the guest leaves the film damaged, so a lower way probably exists, which may be a collective one.", "At the highest top in cell 3, the state in DD-PBE0 has a moment of about 3 μB, but the structure was found with 1.", "The highest top in cell 3 is the highest point of a pull or a band, as no saddle converged, so it's rough.", "In cell 3 the single points put the barrier far from the search's own, so an electronic state probably differs."]}, "run_times": ["further relaxations at one charge, in r²SCAN at the searches' cutoff, in our DFT code, 3 runs (144 atoms): 6,550 to 7,467 s each on 16 vCPUs (AMD EPYC 9755, Intel Xeon).", "a stretch of the search for hops, in r²SCAN at the searches' cutoff, in our DFT code, 7 runs (144 atoms): 8,234 to 12,972 s each on 16 vCPUs (AMD EPYC, Intel Xeon).", "a stretch of the search for hops, in r²SCAN at the searches' cutoff, in our DFT code, 5 runs (144 atoms): 684 to 4,266 s each on one H100.", "single points in r²SCAN, with the search for lower states, in our DFT code, 9 runs (143 to 144 atoms): 157 to 3,440 s each on 8 vCPUs (AMD EPYC, AMD EPYC 9755, Intel Xeon).", "single points in r²SCAN, then r²SCAN+rVV10, then PBEsol, with the search for lower states, in our DFT code, 8 runs (144 atoms): 176 to 978 s each on 8 vCPUs (AMD EPYC, Intel Xeon).", "single points in HSE06, then DD-PBE0, with the search for lower states, in our DFT code, 8 runs (144 atoms): 37 to 71 s each on one H100.", "relaxations of the film with the guest taken out, in r²SCAN at the searches' cutoff, in our DFT code, 3 runs (143 atoms): 736 to 1,873 s each on 4 vCPUs (Intel Xeon).", "searches for saddles and their ends with a learned potential, and not DFT, 2 runs (144 atoms): 542 to 1,071 s each on one shared H100.", "saddles from proposed paths, in r²SCAN at the searches' cutoff, in our DFT code (144 atoms): 1,018 s on one H100."]}